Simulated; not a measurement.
{"formula": "C", "crystal": "diamond", "space_group": "Fd-3m", "property": "how much a point defect lowers the lattice thermal conductivity", "of": {"defect": "Sr on C's site", "site": "8a (0.125, 0.125, 0.125)", "charge": -1, "unpaired_electrons": 1, "guest's_distance_from_that_site_in_r²SCAN_Å": 0.25, "masses_amu": {"Sr": 87.6, "C": 12.0}, "1e20_per_cm3_as_percent_of_the_atoms": 0.056}, "series": ["Defects on C's site in diamond, at a charge of −1, as scatterers of heat", "Sr on C's site in diamond, at each charge, as a scatterer of heat", "Sr on C's site in different crystals, at a charge of −1, as a scatterer of heat"], "method": {"programs": "VASP 6.6.1 for the forces, phono3py 4.13 for three-phonon scattering and the Boltzmann equation, FourPhonon 1.3 for four-phonon scattering, and our own scripts for the sum over the three lowest branches, isotope scattering (by Tamura's formula), relaxations, force constants and T-matrix", "steps": ["The defect's spin and starting structure were taken from a separate search of ours in VASP, among several structures.", "It was relaxed in r²SCAN in supercells of 64 and 216 sites, and from r²SCAN's structure in HSE06 and in PBEsol in 64, each at that method's own lattice constants, in a uniform background charge, with its spin held. Since one k-point can distort a defect in the small supercell, r²SCAN relaxed it there with 4 symmetric ones, and the force that one alone then leaves was taken out of the other two methods' relaxations. Its distances and stretching constants are given for the large supercell in r²SCAN, and for the small one in the other two. ", "In each of those, force constants were calculated for the guest and its first neighbours, and for any far-moved or spin-bearing atoms and their neighbours, by moves of ±0.02 Å, with symmetry used for equivalent atoms. HSE06 and PBEsol take the change from the small supercell to the large one from r²SCAN. Further out, to about 7 Å, the change in the force constants comes from the defect's strain and the pure crystal's third-order constants.", "Each phonon's rate of scattering is the T-matrix's, which holds to all orders for one defect in an endless crystal (after Mingo and others, 2010). It's averaged over the defect's orientations, multiplied by the concentration, and added to the phonon's other rates. A rate that is given for a frequency is a weighted mean over the phonons within about 12% of it, each scaled to it as the fourth power (or within about 20% and as the square, for the pure crystal's). So near a sharp resonance it can be far from the rate at that very frequency. Mass and bonds interfere, so their separate parts don't add up to the whole. A resonance here is a frequency at which one scattering channel's phase shift rises through an odd multiple of π/2, where that channel scatters as strongly as it can. It may be sharp or very broad, and is counted only if the shift goes on by at least 0.1π before it falls back. The shifts are found with the crystal's spectrum smoothed over about 0.2% of its highest frequency, so a resonance that needs a sharper feature of that spectrum, such as a flat band's edge, isn't counted. In 200 tests on coarser grids of frequencies and wavevectors, 96% gave the same result within 3%. In the others the lowest resonance moved by up to 60%, or was found on only one grid.", "The pure crystal was relaxed in each method, at 0 K and with no thermal expansion. HSE06's was relaxed in r²SCAN with the hybrid's change in the forces and stress added, as found in a supercell of 64 atoms.", "Its harmonic force constants come from moving each atom by ±0.02 Å, in r²SCAN in a supercell of 216 atoms. HSE06's and PBEsol's are those, plus the method's own difference from r²SCAN in 64 atoms. Each supercell has one k-point, away from Γ, and a cutoff of 420 eV.", "Its third- and fourth-order constants were fitted to the forces in small, randomly shaken supercells, in r²SCAN and in PBEsol. HSE06 has no fit of its own. It takes r²SCAN's, with the third order multiplied by 1.06, the ratio of the two methods' cubic forces in one shaken supercell.", "The conductivity is the lattice's alone, with three-phonon, four-phonon and natural isotope scattering, and is a mean over directions unless one is named. Relaxation times were summed over a mesh of 29,791 wavevectors, except in the three lowest branches, which our own script summed over 6,000 distinct ones that crowd towards Γ. There the three- and four-phonon rates are interpolated, with the three-phonon ones near Γ calculated on meshes two and four times as fine. For longer waves than were calculated, both are taken to fall as the square of the frequency. What the full solution of the Boltzmann equation adds to the relaxation times' result was taken from a mesh of 9,261 wavevectors, and the tunnelling between branches was added."], "known_error": "This method missed our pass mark against measurements at 300 K. For 11 impurities that give few free carriers, r²SCAN's added thermal resistivity is typically off by a factor of 1.6, either way, where the mark was 1.5. The worst three are off by 2.5 to 3, and the conductivity itself typically by 22%. Of 21 pairs of their samples that differ clearly, 15 are in the right order. A twelfth impurity gave no result. It's much worse for dopants that give free carriers. For five in Si, 3C-SiC and GaN, the measured added resistivity is typically four times r²SCAN's, and can be far more, probably because the carriers' own scattering is left out. So these values aren't those of a crystal with that many free carriers. The change in the force constants is cut off beyond the nearest atoms, in every method alike. Against r²SCAN's own forces for a frozen sound wave, on ten dopants, that put the bonds' part of the scattering off by about 10% in the middle of the acoustic band, and by a typical factor of 1.5 (2.7 at worst) at the lowest frequencies tested, either way. Against published calculations of 12 defects, r²SCAN's added resistivity is within 40% for nine. For three shallow dopants it's about two to four times smaller than theirs, which we haven't explained."}, "results": {"r²SCAN": {"mean_conductivity_at_300_K_without_free_carriers_W_per_m_K": {"pure": 2250, "1e17 per cm³": 2220, "1e18 per cm³": 2040, "1e19 per cm³": 1290, "1e20 per cm³": 372, "1e21 per cm³": 81.2}, "defects_per_cm3_that_lower_it_by": {"a tenth": 1.1e+18, "half": 1.4e+19}, "with_1e20_defects_per_cm3": {"fall_at_300_K_percent": 83, "added_thermal_resistivity_at_300_K_m_K_per_kW": 2.2, "conductivity_at_300_K_with_part_of_the_scattering_W_per_m_K": {"the change of mass alone": 543, "the change of the bonds alone": 377}, "other_conductivities_W_per_m_K": {"at 200 K": {"pure": 4770, "with_defects": 441}, "at 400 K": {"pure": 1540, "with_defects": 361}, "at 600 K": {"pure": 964, "with_defects": 336}, "with boundaries that limit free paths to 20 nm, at 300 K": {"pure": 77.9, "with_defects": 58.4}, "with boundaries that limit free paths to 100 nm, at 300 K": {"pure": 314, "with_defects": 146}, "with boundaries that limit free paths to 1000 nm, at 300 K": {"pure": 1220, "with_defects": 251}}, "below_which_half_of_the_heat_is_carried_by_relaxation_times_at_300_K": {"frequency_THz": {"pure": 14}, "free_path_nm": {"pure": 500}}, "mean_scattering_rates_of_phonons_at_300_K_per_ns": {"4 THz": {"by_the_defects": 980, "by_their_mass_alone": 2.5, "by_their_bonds_alone": 15, "in_the_pure_crystal": 4.3}, "6 THz": {"by_the_defects": 110, "by_their_mass_alone": 27, "by_their_bonds_alone": 440, "in_the_pure_crystal": 8.7}, "8 THz": {"by_the_defects": 42, "by_their_mass_alone": 380, "by_their_bonds_alone": 290, "in_the_pure_crystal": 13}, "12 THz": {"by_the_defects": 85, "by_their_mass_alone": 160, "by_their_bonds_alone": 190, "in_the_pure_crystal": 19}, "16 THz": {"by_the_defects": 160, "by_their_mass_alone": 67, "by_their_bonds_alone": 170, "in_the_pure_crystal": 21}, "24 THz": {"by_the_defects": 150, "by_their_mass_alone": 76, "by_their_bonds_alone": 140, "in_the_pure_crystal": 40}}}, "lowest_resonance": {"frequency_THz": 3.7}, "the_guest's_neighbours": [{"to": "2 C", "distance_Å": 1.98, "stretching_constant_eV_per_Å2": 24.2}, {"to": "2 C", "distance_Å": 2.08, "stretching_constant_eV_per_Å2": 22.2}], "C's_neighbours_in_the_pure_crystal": [{"to": "4 C", "distance_Å": 1.54, "stretching_constant_eV_per_Å2": 13.8}], "principal_stiffnesses_against_moving_that_atom_alone_eV_per_Å2": {"Sr": [23.7, 32.1, 44.3], "C in the pure crystal": [46.2, 46.2, 46.2]}}, "HSE06": {"no_result": "In r²SCAN, its distortion in the large supercell is much like that in the small one, but turned or mirrored. So the force constants that HSE06 takes from r²SCAN don't fit its own, and no values are given."}, "PBEsol": {"no_result": "In r²SCAN, its distortion in the large supercell is much like that in the small one, but turned or mirrored. So the force constants that PBEsol takes from r²SCAN don't fit its own, and no values are given."}}, "agreement": "Fewer than two methods gave a result, so there's nothing to compare.", "structure": {"host": {"cell_in_Å": {"r²SCAN": {"a": 3.561}, "HSE06": {"a": 3.543}, "PBEsol": {"a": 3.555}}, "sites_in_r²SCAN": [["C", "8a", 0.125, 0.125, 0.125]], "origin_choice": 2, "starting_structure": "a measured one from the Crystallography Open Database"}, "the_guest's_place_in_r²SCAN_as_fractions_of_the_cell": [0.128, 0.055, 0.122], "nearby_atoms_in_r²SCAN_in_Å_from_the_guest_with_x_along_a_and_y_in_the_plane_of_a_and_b": [["Sr", 0.0, 0.0, 0.0], ["C", 1.23, -0.93, 1.25], ["C", -1.25, -0.93, -1.23], ["C", 1.09, 1.39, -1.09], ["C", -1.11, 1.38, 1.11], ["C", -0.07, -1.58, -1.84], ["C", 1.84, -1.58, 0.07], ["C", -1.86, -1.58, -0.04], ["C", 0.04, -1.58, 1.86], ["C", 1.8, 0.3, -1.8], ["C", -1.82, 0.3, 1.82], ["C", -1.87, 0.23, -1.85], ["C", 1.85, 0.23, 1.87], ["C", 0.87, -2.43, -0.87], ["C", -0.89, -2.42, 0.89], ["C", 1.8, 2.08, -0.01], ["C", 0.01, 2.08, -1.8]]}, "notes": {"on all the methods": ["These values are for this defect alone, spread at random, with no clusters or precipitates. The higher concentrations may be far more than the crystal can dissolve.", "A charged defect comes with free carriers or with other defects that balance its charge, and their own scattering is left out, as is any heat that carriers conduct. For a shallow dopant, the free carriers can scatter more than the dopant does.", "Scattering by the defect's spin, or by its hopping between equivalent distortions, is left out.", "Spin–orbit coupling is left out.", "In r²SCAN, the added resistivity at 1e20 per cm³ changes by 0.85% without the finest mesh of wavevectors, by relaxation times.", "In the small supercell, one k-point leaves a force of up to 1.18 eV/Å in r²SCAN on the structure that was relaxed with several. So the defect feels its periodic images strongly there, and the other methods' differences from r²SCAN are less sure.", "The pure crystal's own force constants and scattering rates were calculated once beforehand, in 65 core-hours, which the runs below leave out.", "VASP prints its BRMIX warning once in a charged cell's first, rough run, since that starts from neutral atoms' density. That one is harmless."], "on r²SCAN": ["In the large supercell it relaxed to roughly a turned or mirrored copy of its structure in the small one, with an atom 0.35 Å away from its place there. So only the large supercell's force constants are used."]}, "run_times": ["r²SCAN relaxation in VASP, 5 runs (64 to 216 atoms): 385 to 1,557 s each on 32 vCPUs (AMD EPYC, Intel Xeon).", "r²SCAN relaxation in VASP (64 atoms): 75 s on 16 vCPUs (Intel Xeon).", "r²SCAN force constants in VASP (64 atoms): 4,119 s on 16 vCPUs (AMD EPYC).", "the change in the force constants, and the supercell's stability, 4 runs: 1 to 3 s each on 4 vCPUs (AMD EPYC, Intel Xeon).", "r²SCAN force constants in VASP, 11 runs (216 atoms): 735 to 1,503 s each on 32 vCPUs (AMD EPYC, Intel Xeon).", "the T-matrix, and the Boltzmann equation in phono3py: 372 s on 16 vCPUs (AMD EPYC).", "the scattering's phase shifts, for any resonances: 100 s on 16 vCPUs (Intel Xeon).", "HSE06 relaxation in VASP (64 atoms): 523 s on 16 vCPUs (AMD EPYC).", "HSE06 single point, with the orbitals' phases, in VASP (64 atoms): 168 s on 16 vCPUs (Intel Xeon).", "HSE06 force constants in VASP, 2 runs (64 atoms): 3,175 to 5,881 s each on 16 vCPUs (AMD EPYC).", "PBEsol relaxation in VASP (64 atoms): 121 s on 16 vCPUs (AMD EPYC).", "PBEsol force constants in VASP (64 atoms): 1,281 s on 16 vCPUs (AMD EPYC)."]}